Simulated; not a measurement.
{"formula": "Mn9TiO20", "space_group": "C2/m", "property": "orbital make-up of the electronic states", "method": {"name": "r²SCAN+U (U = 1.7 eV on Mn and 1.4 eV on Ti), with Löwdin's projections of the states", "program": "our DFT code", "known_error": "In our tests on eleven compounds of Cr to Ni, VASP's U, which acts on other orbitals than our DFT code's, gave the d states 1 to 9 points more of the valence edge, in one made the lowest empty state another band's, and moved the d states' centre up by up to 0.4 eV and the anion's p down by up to 0.6 in the five where those were compared, while another choice of orbitals often changes a share by 10 to 60% of itself."}, "notes": ["Our DFT code projects the states on free atoms' orbitals, made orthogonal by Löwdin's method, and our own script averages over energy, so counts and shares are approximate.", "A shell's centre is the mean energy of the middle 80% of its filled states, over all its element's atoms, and its marks are the means around their 10% and 90% points. Its count includes its share of the bonds, so a formally empty shell has one too.", "What a shell has below the lowest energy that is counted, as in the 2s bands of N, O and F, is left out, so its count can be short.", "Energies are from the valence-band top, and states are counted down to −12 eV. A shell may have gaps between its marks, so its centre is a mean and needn't be a level. Weight in a distant band can pull a mark far out, and the centre too.", "The U lowers the filled states of the shell that it acts on and raises the empty ones, so these figures depend on its size.", "The shares of the highest filled and the lowest empty state are means over any states that are degenerate with them. Those within 0.3 eV can differ, since a flatter band nearby can outweigh that state.", "The rest of the states lies in shells that aren't named, such as most elements' outer s, or in no orbital, as between the atoms. Most metals' empty p shells aren't projected on, so their neighbours' counts and shares take in part of that weight.", "The remaining notes are on the crystal's structure and ground state.", "In our tests on oxides, the gap in r²SCAN with a U missed measured ones by 0.5 eV on average, and was about as often too wide as too narrow.", "r²SCAN+U can choose the wrong magnetic order, or give one to a crystal that really has none."], "caution": "The crystal's structure or ground state is in some doubt; see the notes after the results.", "structure": {"cell": {"a": 9.937, "b": 5.705, "c": 23.664, "beta": 97.82}, "sites": [["Mn", "4e", 0.25, 0.25, 0], ["Mn", "4i", 0.2041, 0, 0.1], ["Mn", "4i", 0.1993, 0, 0.6022], ["Mn", "4i", 0.4033, 0, 0.1993], ["Mn", "4i", 0.398, 0, 0.7014], ["Mn", "8j", 0.0505, 0.2498, 0.3978], ["Mn", "8j", 0.1535, 0.2502, 0.1993], ["Ti", "2a", 0, 0, 0], ["Ti", "2c", 0, 0, 0.5], ["O", "4i", 0.0462, 0, 0.6431], ["O", "4i", 0.0748, 0, 0.1525], ["O", "4i", 0.1309, 0, 0.4444], ["O", "4i", 0.1565, 0, 0.9583], ["O", "4i", 0.2503, 0, 0.2403], ["O", "4i", 0.2678, 0, 0.7538], ["O", "4i", 0.3312, 0, 0.0463], ["O", "4i", 0.3526, 0, 0.5611], ["O", "4i", 0.4435, 0, 0.8417], ["O", "4i", 0.4721, 0, 0.3509], ["O", "8j", 0.012, 0.2786, 0.246], ["O", "8j", 0.0921, 0.224, 0.5558], ["O", "8j", 0.1131, 0.2239, 0.0484], ["O", "8j", 0.1921, 0.2789, 0.3511], ["O", "8j", 0.2048, 0.2791, 0.8474]], "relaxed_in": "r²SCAN+U (U = 1.7 eV on Mn and 1.4 eV on Ti)", "starting_structure": "a calculated one from the Materials Project"}, "values": {"filled_shells": {"Mn 3d": {"electrons_per_atom": 4.8, "centre_eV": -3.71, "lower_mark_eV": -5.7, "upper_mark_eV": -1.2}, "Ti 3d": {"electrons_per_atom": 1.8, "centre_eV": -3.3, "lower_mark_eV": -5.0, "upper_mark_eV": -1.4}, "O 2p": {"electrons_per_atom": 4.8, "centre_eV": -2.65, "lower_mark_eV": -5.0, "upper_mark_eV": -0.5}}, "shares_within_0.3_eV_of_the_valence_band_top_percent": {"O 2p": 86, "Mn 3d": 12, "the rest": 2}, "shares_within_0.3_eV_of_the_conduction_band_bottom_percent": {"Mn 3d": 63, "O 2p": 24, "Ti 3d": 9, "the rest": 5}, "shares_of_the_highest_filled_state_percent": {"O 2p": 87, "Mn 3d": 12, "the rest": 1}, "shares_of_the_lowest_empty_state_percent": {"Mn 3d": 88, "Ti 3d": 11, "the rest": 1}, "other_spins_edge_below_the_valence_band_top_eV": 0.19, "other_spins_edge_above_the_conduction_band_bottom_eV": 0.11, "top_and_bottom_have_opposite_spins": true}, "ground_state": {"method": "r²SCAN+U", "program": "our DFT code", "energy_above_hull_meV_per_atom": 88, "magnetic_order": "ferromagnetic", "kind_of_order_is_decided_in_this_method": false}, "notes_on_the_results": {"notes": ["The remaining notes are on the crystal's structure and ground state.", "The magnetic order is undecided, since the lowest states are too close to rank with confidence."]}, "run_times": {"this_property": ["Our DFT code, r²SCAN+U single point with density of states (60 atoms, 75 k-points, 363-point k-mesh for the density of states, spin-polarised): 19 min on 16 vCPUs (Intel Xeon)."]}}